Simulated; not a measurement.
{"material": "amorphous Hf₇₀Zr₂₀Al₁₀ oxide", "nominal_atomic_percent": {"Al": 3.39, "Hf": 23.73, "O": 66.1, "Zr": 6.78}, "how_its_cells_were_made": "The learned potential PET-MAD-S 1.6 cooled 6 melts of about 101 atoms (starting temperature 4200 to 4500 K) at 93 to 98 K/ps, with its pressure corrected to DFT's, to 45% of their starting temperature, and then to 300 K in a few ps. VASP, in r²SCAN+rVV10 without spin, then relaxed each glass's atoms and volume at 0 K. Springs kept the hot anions from pairing. So fast a quench leaves more disorder than a real glass has, and the composition may really crystallise or unmix.", "cell": "Number 1 of 6. One cell's values scatter about the glass's.", "atoms_in_the_cell": {"Al": 4, "Hf": 24, "O": 68, "Zr": 7}, "structure": {"method": "A learned potential's quench, last relaxed in r²SCAN+rVV10 by our DFT code.", "cubic_cell_side_angstrom": 10.839, "positions_angstrom": {"Al": [[10.34, 3.72, 1.19], [8.82, 2.53, 3.84], [0.79, 2.26, 3.42], [2.27, 7.13, 8.13]], "Hf": [[10.75, 6.63, 10.06], [7.37, 4.31, 9.9], [5.14, 7.69, 2.17], [8.64, 6.59, 7.24], [4.78, 1.71, 7.77], [6.54, 8.95, 6.6], [1.94, 6.98, 2.32], [1.52, 1.17, 0.82], [9.01, 10.79, 4.75], [3.8, 6.76, 5.54], [2.45, 4.38, 10.4], [10.55, 5.63, 4.28], [5.8, 2.02, 4.35], [7.01, 5.4, 4.66], [5.1, 4.61, 7.55], [9.37, 3.21, 7.01], [9.91, 9.17, 1.29], [0.72, 8.5, 5.54], [3.31, 10.08, 6.32], [10.17, 9.45, 8.27], [3.52, 10.57, 3.13], [5.13, 1.67, 0.65], [1.79, 3.78, 6.28], [5.08, 6.85, 9.58]], "O": [[8.66, 3.03, 8.91], [1.93, 2.43, 9.96], [4.82, 8.3, 0.22], [7.19, 7.16, 5.85], [9.74, 7.08, 1.18], [8.18, 4.76, 6.38], [8.64, 10.65, 0.83], [10.03, 3.65, 3.07], [1.33, 5.25, 3.16], [3.41, 0.17, 1.0], [6.6, 5.7, 8.44], [2.95, 1.06, 7.21], [10.64, 4.23, 5.71], [8.79, 1.92, 5.7], [5.24, 1.03, 2.6], [7.68, 1.15, 3.41], [6.23, 6.13, 2.94], [1.23, 10.12, 7.29], [0.49, 2.73, 7.5], [6.13, 10.67, 0.59], [10.05, 9.69, 5.99], [0.55, 7.6, 3.72], [3.2, 8.17, 9.24], [6.99, 2.46, 0.17], [4.01, 6.4, 7.63], [7.49, 0.07, 9.02], [7.33, 3.51, 4.05], [2.23, 9.68, 4.62], [1.98, 3.04, 4.49], [10.21, 6.88, 5.94], [5.72, 2.62, 6.28], [3.03, 5.55, 1.25], [10.13, 0.57, 8.81], [5.88, 3.19, 8.8], [8.46, 8.56, 7.64], [3.11, 8.68, 2.12], [3.73, 3.07, 0.98], [1.27, 3.05, 1.82], [2.01, 1.03, 2.88], [6.49, 5.95, 0.14], [5.38, 9.34, 3.15], [4.21, 5.01, 9.65], [10.26, 1.29, 3.82], [9.92, 8.72, 10.12], [1.71, 10.67, 9.95], [0.45, 4.89, 0.23], [0.74, 10.15, 1.33], [2.42, 8.03, 6.55], [5.17, 10.51, 7.46], [4.74, 8.56, 5.77], [7.16, 8.22, 1.65], [8.96, 9.57, 3.15], [3.42, 3.48, 7.48], [8.68, 4.5, 0.74], [2.11, 5.64, 5.78], [10.27, 2.03, 0.49], [4.65, 0.92, 9.66], [8.72, 5.97, 3.59], [1.64, 5.71, 9.03], [7.2, 10.35, 5.42], [5.21, 5.32, 5.62], [9.19, 5.8, 9.04], [3.68, 6.69, 3.51], [4.27, 0.49, 4.91], [4.63, 3.44, 3.69], [0.47, 7.73, 8.27], [1.37, 7.63, 0.47], [6.04, 8.3, 8.55]], "Zr": [[7.06, 10.27, 2.31], [5.86, 10.05, 9.55], [8.65, 1.29, 10.23], [3.04, 4.01, 2.71], [2.66, 9.18, 0.09], [7.95, 6.26, 1.64], [1.3, 1.08, 8.42]]}}, "density": {"method": "The volume that VASP's r²SCAN+rVV10 gave after the learned potential's quench.", "known_error": "It was 4% from the measured density (root mean square) in 45 oxide glasses and dense films.", "g_per_cm3": 7.98}, "thermal_conductivity": {"method": "Calculated by the harmonic theory of Allen and Feldman, in r²SCAN+rVV10 without spin, by our plane-wave PAW DFT code. That relaxed the cell's atoms again at its volume, to 0.003 eV/Å, and found its force constants by perturbation theory, at 500 eV and Γ. They were interpolated to 4×4×4 wavevectors, with the long-ranged forces of the Born charges. A mode's diffusivity sums its couplings to the others by the heat flux, and we gave that sum's delta function a Gaussian's standard deviation of 1.1 meV, which is four spacings of the lower half of the modes. The modes have Bose–Einstein statistics, and the structure is frozen at every temperature. Anharmonicity, the long free paths of sound waves, any electrons' heat and a film's interfaces are left out.", "known_error": "It usually reads low, and it failed its check on films. For about 55 bulk oxide glasses at room temperature, it gave a median 0.8 of the measured value, and 0.65 to 1.1 for eight in ten. About a quarter of those were measured as diffusivities, which we multiplied by our own heat capacities. For 19 oxide and nitride films the median was 0.8 too, but that range was 0.5 to 1.6, and it predicted the changes between one laboratory's films no better than assuming none. In–Zn and In–Ga–Zn oxides read 0.45 to 0.75, and no oxide of Hf or Zr could be checked. Other temperatures are nearly unchecked, and the cold values can be much lower still, as Si₃N₄'s was at 100 K.", "at_300_k_w_per_m_k": 0.862, "along_x_y_and_z_at_300_k_w_per_m_k": [0.847, 0.916, 0.824], "by_temperature_w_per_m_k": {"100 K": 0.404, "150 K": 0.57, "200 K": 0.698, "250 K": 0.793, "300 K": 0.862, "400 K": 0.95, "500 K": 0.999, "600 K": 1.03}}, "dielectric_response": {"method": "Perturbation theory in r²SCAN+rVV10 by our DFT code, on a shifted 2×2×2 mesh, with the ions' part from the harmonic modes at Γ. One soft mode can dominate that part in a cell.", "known_error": "These weren't themselves checked against measurements. In 356 oxide cells both constants were a median 2% above those of a method in VASP, whose static constant erred by about 25% against measured oxides. That one was 1.6 to 1.8 times too high for five of nine films with much La or Zr, and only 0.4 to 0.6 of the four highest measured constants, those of Nb₂O₅, SrTa₂O₆, LaLuO₃ and a bismuth borate.", "electronic_dielectric_constant": 4.27, "static_dielectric_constant": 19.0, "mean_born_charges_e": {"Al": 3.11, "Hf": 5.01, "O": -2.48, "Zr": 5.11}}, "run_times": ["r²SCAN+rVV10 relaxation, perturbation theory with a field and Allen–Feldman sums in our DFT code (103 atoms): 785 s on 16 vCPUs (AMD EPYC)."]}